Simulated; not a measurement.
{"formula": "SiB6", "space_group": "Pm-3m", "property": "the elastic constants, and the bulk, shear and Young's moduli", "method": {"name": "small strains, starting from the crystal as relaxed in PBE", "program": "our DFT code", "run_in": "PBE", "as_run": ["Our DFT code strained the relaxed crystal, in PBE."], "by_quantity": ["elastic constant C₁₁, elastic constant C₁₂, elastic constant C₁₃, elastic constant C₃₃, elastic constant C₄₄, elastic constant C₆₆: PBE; from a calculation that gave no moduli"], "in_general": "The cell is strained slightly along each independent direction, its atoms are relaxed, and the elastic constants are read from the stresses, in the ground state's own method and magnetic order. The moduli are Hill's means for a dense polycrystal at 0 K. They say how a perfect crystal gives at first, and nothing of when it yields or breaks. Our DFT code, VASP or ABINIT gives the forces and stresses, and our own scripts fit the constants to them. Outside our DFT code they also relax the atoms, and they correct VASP's stress for its cutoff."}, "notes": ["Our DFT code strained the relaxed crystal, in PBE."], "caution": "Some of these results are doubtful; see the notes after them.", "values": {"bulk_modulus_in_GPa": null, "shear_modulus_in_GPa": null, "Young's_modulus_in_GPa": null}, "structure": {"cell": {"a": 4.133}, "sites": [["Si", "1a", 0, 0, 0], ["B", "6f", 0.2002, 0.5, 0.5]], "relaxed_in": "PBE", "starting_structure": "a calculated one from the Materials Project"}, "notes_on_the_results": {"notes": ["Elastic constants in GPa (atoms relaxed under strains of about 2%): C₁₁ = 406, C₁₂ = 22.9, C₄₄ = −10.1.", "The crystal is mechanically unstable, and has no moduli: the strain ε₆ lowers its energy."], "on_the_method": {"caveats": ["The crystal is mechanically unstable, and has no moduli: the strain ε₆ lowers its energy.", "This cubic structure comes from an early report, and calculations find it mechanically unstable. Real SiB₆ is a far larger, disordered orthorhombic crystal."]}}, "run_times": {"this_calculation": ["Our DFT code, PBE relaxation in a fixed cell for the elastic constants, 2 runs (7 atoms, 16×16×16 k-mesh, 5 steps): 14 to 31 s each on 16 vCPUs."]}}